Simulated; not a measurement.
{"formula": "CaTiV(PO4)3", "space_group": "Cc", "property": "electric field gradients and quadrupole couplings", "method": {"name": "r²SCAN+U (U = 1.4 eV on Ti and 1 eV on V)", "program": "dft", "known_error": "In our tests on 74 crystals, none a known magnet or with a U, 83 quadrupole couplings lay typically 10% from the measured ones, but small ones can be far off, and in four salts with nearly degenerate d orbitals Fe's Mössbauer splittings were mostly 1.6 to 3 times too large."}, "notes": ["The gradients are for atoms at rest. Vzz is the tensor's principal value of largest size. A coupling is the size of eQVzz/h, for the isotope's tabulated quadrupole moment Q (Stone, IAEA, INDC(NDS)-0833, 2021). A site's number counts its element's sites in the structure's order.", "The gradients are those of the magnetic state, whose order, uneven filling of the orbitals or slight distortion can give a site a gradient or an asymmetry that the structure's symmetry forbids. Where it makes a site's atoms differ, the largest is given. An NQR line leaves out the hyperfine field of that order, which would split it.", "The remaining notes are on the crystal's structure and ground state.", "The crystal's structure is within 0.1 Å of space group R3c.", "In our tests on oxides, the gap in r²SCAN with a U missed measured ones by 0.5 eV on average, and was about as often too wide as too narrow.", "r²SCAN+U can choose the wrong magnetic order, or give one to a crystal that really has none.", "With a U, an order of the d orbitals can distort a crystal far more than it really does."], "caution": "Some of these results are doubtful; see the notes after them.", "structure": {"cell": {"a": 14.826, "b": 8.589, "c": 8.78, "beta": 124.33}, "sites": [["Ca", "4a", 0, 0.2497, 0], ["Ti", "4a", 0.1497, 0.2501, 0.4466], ["V", "4a", 0.3581, 0.2494, 0.071], ["P", "4a", 0.1091, 0.1032, 0.7571], ["P", "4a", 0.2524, 0.4599, 0.2569], ["P", "4a", 0.3997, 0.1068, 0.7604], ["O", "4a", 0.0138, 0.1747, 0.755], ["O", "4a", 0.1008, 0.0763, 0.256], ["O", "4a", 0.1031, 0.1449, 0.5799], ["O", "4a", 0.166, 0.3583, 0.2564], ["O", "4a", 0.1869, 0.4379, 0.581], ["O", "4a", 0.2135, 0.159, 0.9293], ["O", "4a", 0.2923, 0.1668, 0.5848], ["O", "4a", 0.3185, 0.4448, 0.9296], ["O", "4a", 0.3316, 0.3513, 0.2485], ["O", "4a", 0.4077, 0.1463, 0.9353], ["O", "4a", 0.4102, 0.0695, 0.2564], ["O", "4a", 0.4921, 0.1859, 0.7567]], "relaxed_in": "r²SCAN+U (U = 1.4 eV on Ti and 1 eV on V)", "starting_structure": "a calculated one from the Materials Project"}, "values": {"sites": {"Ca": {"Vzz_1e21_V_per_m2": -5.15, "asymmetry": 0.04, "isotope": "43Ca", "quadrupole_coupling_size_MHz": 5.08, "highest_NQR_line_MHz": 1.09}, "Ti": {"Vzz_1e21_V_per_m2": -0.27, "asymmetry": 0.33, "isotope": "49Ti", "quadrupole_coupling_size_MHz": 1.64, "highest_NQR_line_MHz": 0.347}, "V": {"Vzz_1e21_V_per_m2": -7.03, "asymmetry": 0.97, "Vzz_axis": "at 71° to its shortest bond (to O)", "isotope": "51V", "quadrupole_coupling_size_MHz": 8.84, "highest_NQR_line_MHz": 1.7}, "P1": {"Vzz_1e21_V_per_m2": 1.65, "asymmetry": 0.9}, "P2": {"Vzz_1e21_V_per_m2": -1.96, "asymmetry": 0.86}, "P3": {"Vzz_1e21_V_per_m2": 1.84, "asymmetry": 0.87}, "O1": {"Vzz_1e21_V_per_m2": 9.37, "asymmetry": 0.38, "isotope": "17O", "quadrupole_coupling_size_MHz": 5.8, "highest_NQR_line_MHz": 1.69}, "O2": {"Vzz_1e21_V_per_m2": 9.4, "asymmetry": 0.42, "isotope": "17O", "quadrupole_coupling_size_MHz": 5.82, "highest_NQR_line_MHz": 1.69}, "O3": {"Vzz_1e21_V_per_m2": 9.72, "asymmetry": 0.12, "isotope": "17O", "quadrupole_coupling_size_MHz": 6.02, "highest_NQR_line_MHz": 1.8}, "O4": {"Vzz_1e21_V_per_m2": 9.4, "asymmetry": 0.43, "isotope": "17O", "quadrupole_coupling_size_MHz": 5.82, "highest_NQR_line_MHz": 1.69}, "O5": {"Vzz_1e21_V_per_m2": 9.69, "asymmetry": 0.09, "isotope": "17O", "quadrupole_coupling_size_MHz": 6.0, "highest_NQR_line_MHz": 1.8}, "O6": {"Vzz_1e21_V_per_m2": 9.58, "asymmetry": 0.13, "isotope": "17O", "quadrupole_coupling_size_MHz": 5.93, "highest_NQR_line_MHz": 1.77}, "O7": {"Vzz_1e21_V_per_m2": 9.7, "asymmetry": 0.11, "isotope": "17O", "quadrupole_coupling_size_MHz": 6.0, "highest_NQR_line_MHz": 1.8}, "O8": {"Vzz_1e21_V_per_m2": 9.58, "asymmetry": 0.24, "isotope": "17O", "quadrupole_coupling_size_MHz": 5.93, "highest_NQR_line_MHz": 1.76}, "O9": {"Vzz_1e21_V_per_m2": 9.33, "asymmetry": 0.32, "isotope": "17O", "quadrupole_coupling_size_MHz": 5.78, "highest_NQR_line_MHz": 1.7}, "O10": {"Vzz_1e21_V_per_m2": 9.46, "asymmetry": 0.06, "isotope": "17O", "quadrupole_coupling_size_MHz": 5.86, "highest_NQR_line_MHz": 1.76}, "O11": {"Vzz_1e21_V_per_m2": 9.42, "asymmetry": 0.4, "isotope": "17O", "quadrupole_coupling_size_MHz": 5.83, "highest_NQR_line_MHz": 1.7}, "O12": {"Vzz_1e21_V_per_m2": 9.34, "asymmetry": 0.44, "isotope": "17O", "quadrupole_coupling_size_MHz": 5.78, "highest_NQR_line_MHz": 1.67}}}, "ground_state": {"method": "r²SCAN+U", "program": "dft", "energy_above_hull_meV_per_atom": 0, "magnetic_order": "ferromagnetic", "kind_of_order_is_decided_in_this_method": false}, "notes_on_the_results": {"notes": ["By Löwdin's projections, V's d orbitals hold 3.15 electrons, and dxy + dx²−y² − (dxz + dyz)/2 − dz² is −0.53, with z along the axis of Vzz. These counts move charge from anions to cations, so they compare only between sites with like neighbours, and to about 0.03 electron. A positive imbalance makes Vzz more positive, but uneven p orbitals, which aren't counted, often outweigh it.", "Where the asymmetry is near 1, Vzz's sign and axis say little.", "The remaining notes are on the crystal's structure and ground state.", "The crystal's relaxation began in space group R3c with 36 atoms in the primitive cell, and didn't keep that symmetry.", "The magnetic order is undecided, since the lowest states are too close to rank with confidence.", "The gap depends on the order: in r²SCAN+U and on the same k-points, another state, with opposed spins and no net moment, has a gap that is 0.05 eV wider.", "The electrons with a U may settle in several states, and this is the lowest that a search found in this cell."]}, "run_times": {"this_property": ["r²SCAN+U single point with electric field gradients (36 atoms, 128 k-points, spin-polarised): 2.6 min on 16 vCPUs (AMD EPYC).", "r²SCAN+U single point (36 atoms, 128 k-points, spin-polarised): 1.7 min on 16 vCPUs (AMD EPYC).", "Together these used 69 vCPU-minutes."]}}